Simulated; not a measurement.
{"formula": "BeCdSn2As4", "space_group": "I-4", "property": "self-trapping of a carrier as a small polaron", "of": {"carrier": "hole"}, "method": {"name": "r²SCAN+rVV10 supercell at one k-point, searched from several distortions in PBEsol, with the carrier's self-interaction avoided by taking its energy from an orbital of the distorted, neutral cell and its forces from a run with a twentieth of it", "program": "VASP 6.6.1, with our DFT code for the permittivities", "known_error": "In 34 cases in oxides and halides, of which only three were free holes, it agreed with measurement on whether a carrier traps itself."}, "notes": ["A starting distortion around a single atom was calculated for As, and for no other element.", "Only a few of the crystal's bonds and sites were distorted, so a trap elsewhere isn't ruled out.", "The values leave out spin–orbit coupling.", "The remaining notes are on the crystal's structure and ground state.", "With spin–orbit coupling a gap in r²SCAN+rVV10 is usually too narrow, so it needn't be nearer the real one than the gap without."], "caution": "The crystal's structure or ground state is in some doubt; see the notes after the results.", "structure": {"cell": {"a": 5.817, "c": 11.733}, "sites": [["Be", "2a", 0, 0, 0], ["Cd", "2c", 0, 0.5, 0.25], ["Sn", "2b", 0, 0, 0.5], ["Sn", "2d", 0, 0.5, 0.75], ["As", "8g", 0.2238, 0.2248, 0.8854]], "relaxed_in": "r²SCAN+rVV10", "starting_structure": "a calculated one from the Open Quantum Materials Database"}, "values": {"trapping_energy_eV": 0.0}, "ground_state": {"method": "r²SCAN+rVV10", "program": "our DFT code", "energy_above_hull_meV_per_atom": 22, "magnetic_order": "none"}, "notes_on_the_results": {"notes": ["The supercell has 48 atoms, and its images lie 10.9 Å apart. In that cell, at one mean-value k-point, away from Γ, VASP relaxed one starting distortion with PBEsol, in which it never bound the hole, and then that one with r²SCAN+rVV10. In r²SCAN+rVV10, at that k-point, the undistorted cell's highest filled orbital is 74% on As, 12% on Cd and 11% on Sn, counting only what lies within spheres about the atoms.", "No self-trapped hole was found. From the likeliest starting structure it spread too far to count as localised in both functionals, even when the forces that it exerts on the atoms were artificially increased. So the trapping energy is given as 0. A large polaron, wider than the cell, isn't ruled out.", "The remaining notes are on the crystal's structure and ground state.", "In r²SCAN+rVV10, a gap as narrow as this crystal's is often half the real one, or less."]}, "run_times": {"this_property": ["Our DFT code, r²SCAN single point, 2 runs (8 atoms): 9 s (4×4×4 k-mesh) and 15 s (200 k-points) on 4 vCPUs (AMD EPYC).", "Our DFT code, r²SCAN single point with band energies, 2 runs (8 atoms, 128 k-points): 10 s (bands at 3 k-points) and 24 s (bands at 97 k-points) on 4 vCPUs (AMD EPYC).", "Our DFT code, r²SCAN DFPT permittivity and Born charges with their ground state (8 atoms, 4×4×4 k-mesh): 3.2 min on 16 vCPUs (AMD EPYC).", "Our DFT code, r²SCAN DFPT Γ-point phonons with their ground state (8 atoms, 4×4×4 k-mesh): 11 min on 16 vCPUs (AMD EPYC)."]}}